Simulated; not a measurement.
{"fragment": "CuH", "formula": "CuH", "face": "θ-CuAl₂(101)", "about": "Part of a network of reactions for the thermal atomic layer deposition of CuAl2 on itself. The slab was cut from the crystal at rev-vdW-DF2's lattice (a = 6.044, c = 4.870 Å), and is 6.3 Å thick, with its lowest 42% of atoms held and Al and Cu outermost. In rev-vdW-DF2 its surface energy is 20% above that of the lowest face that was tried, (001), at chemical potentials midway between those of the film's equilibria with its two neighbouring solids. In rev-vdW-DF2's tests of this slab with Cl, CO and an adatom, a finer k-mesh than the energies' moved an energy of adsorption by up to 0.03 eV (2.5%), a wider cell (where the site was the same) by 0.01 eV (1.1%), and more held layers by 0.11 eV (10.4%), where the percentages are of those energies' mean size. By rev-vdW-DF2's static energies this ending would take up more Al even at the film's Al-poor limit, so a lone fragment here binds to a face that would probably be partly covered. The film is taken to be this form of the crystal, though it may grow in another, or be amorphous.", "method": "Plane-wave PAW DFT. rev-vdW-DF2 made the structures and vibrations, from starts that learned potentials proposed, and r²SCAN+rVV10, optB88-vdW and RPBE are single points on those structures. optB88-vdW is close kin to rev-vdW-DF2, so their agreement shows little, and RPBE has no dispersion, so it binds large fragments too weakly. A star marks what is adsorbed. Each fragment is alone in its cell on a clean face, where a film that grows is crowded and rough. Energies are electronic, with no zero-point energy unless they say so. The slab is Al48Cu24, with its lowest 30 atoms held, in a cell of 1.41 nm² by 20 Å, with a dipole correction. Its k-mesh is 2×2 shifted for structures and 3×3 shifted for energies, which are extrapolated from a Gaussian smearing of 0.2 eV. Each energy had a search for lower electronic states. rev-vdW-DF2's also tested for a magnet, and the other methods have spin only where it found one. Free molecules and solids were relaxed in rev-vdW-DF2 too, in cells and meshes of their own, and each method has one cutoff for them and the slab. Atoms count as bonded within 1.22 times the sum of their covalent radii plus 0.1 Å, and hollows of different stacking aren't told apart. Wavenumbers are with the slab held still, so by the reduced mass the stretch of a bond to one of its atoms is too low, by up to about half where that atom is much the lighter.", "search": "The learned potential PET-MAD relaxed 32 starts, which were made by docking it at random sites. It then tried 16 changes to the lowest. Another learned potential relaxed 48 more starts. DFT relaxed 3 of the proposed structures.", "known_errors": ["Against 9 binding energies of H, O and small molecules on Ru, Rh and Ir, derived from measurements, the mean absolute error was 0.33 eV (29% of the mean size) in rev-vdW-DF2, 0.49 (43%) in r²SCAN+rVV10, 0.33 (29%) in optB88-vdW and 0.29 (25%) in RPBE. In rev-vdW-DF2, all of them were too strong. RPBE's error is mostly that of NH₃ and two alkanes, which it binds too weakly or not at all. In rev-vdW-DF2, 7 differences between them of over 0.2 eV (0.61 on average) were 25% off, and 100% had the right sign. So rev-vdW-DF2 missed our pass mark (0.2 eV and 25%, with differences under 50% off and 85% right in sign). Trends between faces are barely tested. No measured case had a halogen, a precursor or a large ligand, or was on Mo or a compound.", "In all 26 whole reactions that were checked against tabulated enthalpies (of metal halides, carbonyls and RuO₄), all four methods put the way from the gaseous precursor to the film too far uphill, by a mean 1.6 to 1.9 eV a molecule (47% to 57% of the mean size). Their spread doesn't show this error, and how it's shared among the steps is unknown.", "A random 75 early fragments were searched again, about three times as hard and from another seed. In rev-vdW-DF2 that found a state over 0.1 eV lower (3% of a mean formation energy) in 6 of them, by at most 0.8 eV. The larger ones among them had had about 50 to 65 starts on PET-MAD, where later ones have 112."], "first_starts_that_became_something_else_on_PET-MAD": {"Cu* + H*": 7}, "formation_energy_eV": {"reaction": "Cu(solid) + 0.5 H2(g) → CuH*", "rev-vdW-DF2": -0.1, "r²SCAN+rVV10": -0.21, "optB88-vdW": -0.06, "RPBE": -0.11, "range": "0.15 eV, 125% of their mean size (0.15 eV without RPBE)", "signs": "agree"}, "in_rev-vdW-DF2": {"bonded": "Cu to 5 Al and 1 Cu; H to 1 Al", "bonds_to_the_slab_Å": {"Cu1–Al(s)": [2.43, 2.51, 2.53, 2.64, 2.73], "Cu1–Cu(s)": [2.51], "H2–Al(s)": [1.78]}, "own_bonds_Å": {"Cu1–H2": 1.63}, "bader_charge_e": -1.31, "bader_charges_e": {"Cu1": -0.75, "H2": -0.56}, "work_function_eV": {"clean": 4.6, "with_it": 4.61}, "d_band_centre_of_the_bonded_atoms_when_clean_eV": -3.3, "largest_move_of_a_slab_atom_Å": 0.17, "wavenumbers_cm-1": "94 123 166 417 1034 1321", "poses_and_their_eV_above_it_on_the_structures_mesh": [["Cu to 5 Al and 1 Cu; H to 1 Al", 0.0], ["Cu to 5 Al and 1 Cu; H to 1 Al and 1 Cu", 0.07]], "structure_Å": "Cu1 0.00 0.00 0.38; H2 -0.93 -0.96 1.32; Al(s) 0.37 0.31 -2.00; Al(s) 1.39 -2.12 -0.66; Al(s) -1.67 1.77 -0.64; Cu(s) 2.42 0.20 -0.26; Al(s) -1.97 -1.50 -0.02; Al(s) 1.03 2.29 0.03"}, "run_times": ["a search for a fragment's poses with the learned potential PET-MAD (74 atoms): 135 s on 16 vCPUs (AMD EPYC).", "relaxations with a learned potential, and not DFT (74 atoms): 8 s on one shared H100.", "rev-vdW-DF2 relaxation of a slab, 4 runs (72 to 74 atoms): 49 to 228 s each on 16 vCPUs (AMD EPYC, Intel Xeon).", "rev-vdW-DF2 single point on a slab, with a search for lower electronic states, 3 runs (72 to 74 atoms): 13 to 301 s each on 16 vCPUs (AMD EPYC, Intel Xeon).", "r²SCAN+rVV10 single point on a slab, with a search for lower electronic states, 2 runs (72 to 74 atoms): 70 to 148 s each on 16 vCPUs (AMD EPYC, Intel Xeon).", "optB88-vdW single point on a slab, with a search for lower electronic states, 2 runs (72 to 74 atoms): 34 to 82 s each on 16 vCPUs (AMD EPYC).", "RPBE single point on a slab, with a search for lower electronic states, 2 runs (72 to 74 atoms): 38 to 50 s each on 16 vCPUs (AMD EPYC, Intel Xeon).", "rev-vdW-DF2 force constants of an adsorbate by finite differences in the DFT code (74 atoms): 148 s on 16 vCPUs (AMD EPYC)."]}